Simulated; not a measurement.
{"formula": "Sr5Zn2", "space_group": "C2/c", "property": "orbital make-up of the electronic states", "method": {"name": "r²SCAN, with Löwdin's projections of the states", "program": "our DFT code", "known_error": "In our tests on 61 crystals, our DFT code and VASP agreed within 0.05 eV on a centre and 1 point on a share nine times in ten, but another choice of orbitals often changes a share by 10 to 60% of itself, and typically moves a centre by 0.1 eV, or by 0.3 for an early metal's d and 0.7 for a metal's p."}, "notes": ["Our DFT code projects the states on free atoms' orbitals, made orthogonal by Löwdin's method, and our own script averages over energy, so counts and shares are approximate.", "The remaining notes are on the crystal's structure and ground state.", "r²SCAN can give a metal moments that are too large, or that the real one lacks, and can choose the wrong order."], "caution": "Some of these results are doubtful; see the notes after them.", "structure": {"cell": {"a": 18.84, "b": 7.526, "c": 8.336, "beta": 97.64}, "sites": [["Sr", "4e", 0, 0.0753, 0.25], ["Sr", "8f", 0.0916, 0.3977, 0.9207], ["Sr", "8f", 0.2168, 0.0823, 0.3113], ["Zn", "8f", 0.1115, 0.2026, 0.5794]], "relaxed_in": "r²SCAN", "starting_structure": "a calculated one from the Alexandria database"}, "values": {"filled_shells": null, "shares_at_the_fermi_level_percent": null}, "ground_state": {"method": "r²SCAN", "program": "our DFT code", "energy_above_hull_meV_per_atom": 23, "magnetic_order": "ferromagnetic", "kind_of_order_is_decided_in_this_method": false}, "notes_on_the_results": {"notes": ["A run for this analysis departs from the ground state's: a moment differs by 0.18 μB. So one of the two isn't converged, or they are in different states. For that reason its figures, which follow, don't count as the crystal's values. Filled states per atom, of the shells that this analysis covers, with their centre, and in brackets their mean energies around the 10% and the 90% mark: Zn 3d, 10.0 electrons at −7.21 eV (−7.26 to −7.18). Energies are from the Fermi level, and states are counted down to −17 eV. A shell may have gaps between its marks, and a little weight in a distant band can pull either one far out.", "A run for this analysis departs from the ground state's: a moment differs by 0.18 μB. So one of the two isn't converged, or they are in different states. For that reason its figures, which follow, don't count as the crystal's values. States at the Fermi level, per eV and per atom of each element: Sr 4d 0.850 and Zn 3d 0.003. So the states there are 69% Sr 4d and 30% in other orbitals. The d shell of Sr is wide enough to take in part of its neighbours' states, so its share can be too high. All the states, of both spins, per eV and atom: 0.874 at the Fermi level. Below it they average 0.977 over 0.3 eV and 0.649 over 1.5 eV, and above it 0.886 and 1.114. Within 1.5 eV of the Fermi level, and averaged over about 0.1 eV, that density is highest (1.37) at +0.85 eV. It is lowest (0.42) at −1.15 eV.", "The remaining notes are on the crystal's structure and ground state.", "The magnetic order is undecided, since a rougher run with opposed spins, which are slight within the atomic spheres, ended near or below parallel spins and wasn't followed up."]}, "run_times": {"this_property": ["Our DFT code, r²SCAN single point with density of states, 6 runs (14 atoms, 800-point k-mesh for the density of states, spin-polarised): from 7.3 min (5×5×5 k-mesh) to 21 min (448 k-points) on 16 vCPUs (AMD EPYC), summing to 86 min.", "Our DFT code, r²SCAN single point with density of states, 2 runs (14 atoms, 448 k-points, 800-point k-mesh for the density of states, spin-polarised): 12 to 15 min each on 32 vCPUs (Intel Xeon).", "Our DFT code, r²SCAN single point with density of states, with its SCF unconverged, 2 runs (14 atoms, 448 k-points, 800-point k-mesh for the density of states, spin-polarised): 6.9 to 11 min each on 16 vCPUs (AMD EPYC).", "Together these used 43 vCPU-hours.", "Of these, the runs added for the analysis of the shells (methods run: r²SCAN) used 19 vCPU-hours.", "Of these, the runs added for the analysis of the Fermi level (methods run: r²SCAN) used 23 vCPU-hours.", "A calculation may also rest on runs that weren't added for it."]}}